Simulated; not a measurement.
{"material": "amorphous Sr₃₉Ta₃₁Zr₃₀ oxide", "nominal_atomic_percent": {"O": 63.83, "Sr": 14.1, "Ta": 11.21, "Zr": 10.85}, "how_its_cells_were_made": "The learned potential PET-MAD-S 1.6 cooled 6 melts of about 100 atoms (starting temperature 4300 to 4500 K) at 94 to 99 K/ps, with its pressure corrected to DFT's, to 45% of their starting temperature, and then to 300 K in a few ps. VASP, in r²SCAN+rVV10 without spin, then relaxed each glass's atoms and volume at 0 K. Springs kept the hot anions from pairing. So fast a quench leaves more disorder than a real glass has, and the composition may really crystallise or unmix.", "cell": "Number 6 of 6. One cell's values scatter about the glass's.", "atoms_in_the_cell": {"O": 66, "Sr": 14, "Ta": 12, "Zr": 11}, "structure": {"method": "A learned potential's quench, last relaxed in r²SCAN+rVV10 by our DFT code.", "cubic_cell_side_angstrom": 11.411, "positions_angstrom": {"O": [[6.2, 7.86, 5.34], [1.51, 10.12, 1.2], [5.4, 1.58, 9.53], [1.58, 5.3, 9.04], [3.82, 2.7, 4.85], [0.83, 7.16, 10.9], [8.16, 0.01, 4.31], [8.33, 8.18, 3.69], [2.84, 7.55, 6.1], [0.63, 1.31, 8.66], [9.98, 7.39, 6.3], [7.8, 7.6, 7.71], [3.43, 11.2, 4.8], [11.24, 8.15, 8.34], [3.9, 10.99, 1.5], [0.3, 1.22, 1.08], [5.28, 5.06, 4.15], [10.17, 5.12, 10.3], [7.34, 1.51, 0.79], [0.01, 3.92, 4.96], [0.4, 6.63, 3.71], [4.6, 5.68, 10.56], [6.7, 2.05, 6.1], [0.15, 10.79, 3.21], [9.29, 0.09, 1.84], [2.25, 0.8, 10.73], [7.77, 3.39, 8.48], [5.85, 7.48, 1.63], [9.71, 10.64, 7.83], [2.18, 9.15, 3.87], [3.73, 8.68, 0.36], [7.25, 5.77, 0.03], [4.43, 10.74, 10.17], [5.06, 7.03, 8.05], [4.13, 9.82, 7.46], [3.32, 2.89, 1.34], [6.13, 10.71, 5.83], [9.24, 8.76, 9.75], [2.21, 4.15, 3.41], [10.52, 8.94, 0.99], [9.21, 5.47, 4.46], [3.87, 5.73, 1.96], [1.79, 9.5, 9.84], [1.11, 1.52, 5.87], [5.02, 3.87, 8.15], [7.24, 5.36, 6.39], [6.66, 9.56, 0.1], [9.76, 1.94, 10.47], [0.94, 3.2, 10.78], [7.12, 0.6, 8.17], [2.32, 4.15, 6.5], [8.42, 9.43, 6.09], [9.71, 5.87, 1.82], [1.71, 1.61, 3.31], [5.7, 1.6, 3.26], [9.75, 1.26, 6.18], [6.78, 10.59, 2.34], [5.09, 9.27, 3.33], [1.09, 5.09, 1.05], [10.89, 3.49, 2.41], [10.95, 10.9, 10.73], [5.79, 3.95, 1.43], [6.48, 9.79, 8.68], [0.78, 10.07, 6.31], [4.48, 1.12, 7.24], [8.42, 2.54, 3.26]], "Sr": [[1.78, 7.32, 1.74], [10.76, 8.76, 4.34], [2.76, 2.97, 8.73], [8.34, 7.71, 1.04], [8.69, 3.78, 0.66], [6.93, 5.65, 9.01], [4.62, 5.28, 6.37], [4.28, 7.18, 3.84], [10.57, 1.53, 3.81], [8.22, 11.19, 10.4], [8.6, 3.52, 5.7], [4.97, 1.6, 0.43], [3.18, 7.34, 9.52], [0.76, 6.12, 6.68]], "Ta": [[5.45, 5.71, 0.75], [9.43, 8.66, 7.78], [6.28, 2.5, 8.0], [0.08, 1.46, 10.51], [10.92, 10.76, 1.4], [1.79, 3.12, 5.03], [2.75, 10.47, 11.13], [7.49, 1.06, 2.6], [10.65, 5.22, 3.25], [5.33, 9.36, 1.35], [5.2, 11.19, 8.52], [0.52, 5.22, 10.61]], "Zr": [[8.11, 0.03, 6.43], [2.35, 11.05, 3.03], [6.98, 9.6, 4.15], [5.88, 8.53, 7.24], [1.42, 3.08, 1.64], [4.35, 3.83, 3.0], [2.64, 9.49, 5.87], [11.25, 8.8, 10.27], [4.98, 1.08, 5.19], [8.1, 6.86, 5.52], [11.37, 0.39, 7.04]]}}, "density": {"method": "The volume that VASP's r²SCAN+rVV10 gave after the learned potential's quench.", "known_error": "It was 4% from the measured density (root mean square) in 45 oxide glasses and dense films.", "g_per_cm3": 6.1}, "thermal_conductivity": {"method": "Calculated by the harmonic theory of Allen and Feldman, in r²SCAN+rVV10 without spin, by our plane-wave PAW DFT code. That relaxed the cell's atoms again at its volume, to 0.003 eV/Å, and found its force constants by perturbation theory, at 500 eV and Γ. They were interpolated to 4×4×4 wavevectors, with the long-ranged forces of the Born charges. A mode's diffusivity sums its couplings to the others by the heat flux, and we gave that sum's delta function a Gaussian's standard deviation of 0.97 meV, which is four spacings of the lower half of the modes. The modes have Bose–Einstein statistics, and the structure is frozen at every temperature. Anharmonicity, the long free paths of sound waves, any electrons' heat and a film's interfaces are left out.", "known_error": "It usually reads low, and it failed its check on films. For about 55 bulk oxide glasses at room temperature, it gave a median 0.8 of the measured value, and 0.65 to 1.1 for eight in ten. About a quarter of those were measured as diffusivities, which we multiplied by our own heat capacities. For 19 oxide and nitride films the median was 0.8 too, but that range was 0.5 to 1.6, and it predicted the changes between one laboratory's films no better than assuming none. In–Zn and In–Ga–Zn oxides read 0.45 to 0.75, and no oxide of Hf or Zr could be checked. Other temperatures are nearly unchecked, and the cold values can be much lower still, as Si₃N₄'s was at 100 K.", "at_300_k_w_per_m_k": 0.665, "along_x_y_and_z_at_300_k_w_per_m_k": [0.657, 0.693, 0.646], "by_temperature_w_per_m_k": {"100 K": 0.363, "150 K": 0.479, "200 K": 0.562, "250 K": 0.622, "300 K": 0.665, "400 K": 0.719, "500 K": 0.75, "600 K": 0.768}}, "dielectric_response": {"method": "Perturbation theory in r²SCAN+rVV10 by our DFT code, on a shifted 2×2×2 mesh, with the ions' part from the harmonic modes at Γ. One soft mode can dominate that part in a cell.", "known_error": "These weren't themselves checked against measurements. In 356 oxide cells both constants were a median 2% above those of a method in VASP, whose static constant erred by about 25% against measured oxides. That one was 1.6 to 1.8 times too high for five of nine films with much La or Zr, and only 0.4 to 0.6 of the four highest measured constants, those of Nb₂O₅, SrTa₂O₆, LaLuO₃ and a bismuth borate.", "electronic_dielectric_constant": 3.85, "static_dielectric_constant": 16.7, "mean_born_charges_e": {"O": -2.31, "Sr": 2.63, "Ta": 5.28, "Zr": 4.73}}, "run_times": ["r²SCAN+rVV10 relaxation, perturbation theory with a field and Allen–Feldman sums in our DFT code (103 atoms): 713 s on 16 vCPUs (AMD EPYC)."]}